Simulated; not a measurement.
{"formula": "LaPdAu2Zn2", "space_group": "Cmmm", "property": "Bader charges", "method": {"name": "r²SCAN, with Bader's analysis of the density", "program": "our DFT code", "known_error": "In our tests on over 100 crystals, our DFT code's and VASP's mean charges of an element differed by 0.01 e in the median, and by about 0.3 e at most, in perchlorates, where our DFT code's match a calculation with all the electrons."}, "notes": ["A Bader charge is not an oxidation state: in a salt it's usually smaller, and in an alloy it also counts how the atoms share the space.", "Our own script averages the atoms' charges, and gives any maximum of the density on a bond between two like atoms of a non-metal or metalloid to those atoms.", "Electrons between the atoms, as in an electride, count as an atom's unless the density has a maximum there.", "The values leave out spin–orbit coupling."], "values": {"mean_charges_e": {"La": 1.64, "Pd": -0.55, "Au": -0.8, "Zn": 0.25}, "mean_basin_volumes_Å3": {"La": 22.0, "Pd": 20.9, "Au": 21.4, "Zn": 14.7}}, "structure": {"cell": {"a": 5.351, "b": 9.684, "c": 4.436}, "sites": [["La", "2a", 0, 0, 0], ["Pd", "2c", 0.5, 0, 0.5], ["Au", "4i", 0, 0.3237, 0], ["Zn", "4f", 0.25, 0.25, 0.5]], "relaxed_in": "r²SCAN", "starting_structure": "a calculated one from the Open Quantum Materials Database"}, "ground_state": {"method": "r²SCAN", "program": "our DFT code", "energy_above_hull_meV_per_atom": 69, "magnetic_order": "none"}, "run_times": {"this_property": ["Our DFT code, r²SCAN single point with Bader charges (6 atoms, 891 k-points): 30 s on 4 vCPUs (AMD EPYC)."]}}